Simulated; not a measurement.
{"formula": "YGa2", "space_group": "Imma", "property": "Bader charges", "method": {"name": "r²SCAN, with Bader's analysis of the density", "program": "our DFT code", "known_error": "In our tests on over 100 crystals, our DFT code's and VASP's mean charges of an element differed by 0.01 e in the median, and by about 0.3 e at most, in perchlorates, where our DFT code's match a calculation with all the electrons."}, "notes": ["A Bader charge is not an oxidation state: in a salt it's usually smaller, and in an alloy it also counts how the atoms share the space.", "Our own script averages the atoms' charges, and gives any maximum of the density on a bond between two like atoms of a non-metal or metalloid to those atoms.", "Electrons between the atoms, as in an electride, count as an atom's unless the density has a maximum there."], "caution": "The crystal's structure or ground state is in some doubt; see the notes after the results.", "values": {"mean_charges_e": {"Y": 1.52, "Ga": -0.76}, "mean_basin_volumes_Å3": {"Y": 16.7, "Ga": 21.8}}, "structure": {"cell": {"a": 4.211, "b": 6.999, "c": 8.185}, "sites": [["Y", "4e", 0, 0.25, 0.0606], ["Ga", "8h", 0, 0.0536, 0.6619]], "relaxed_in": "r²SCAN", "starting_structure": "a calculated one from the Alexandria database"}, "ground_state": {"method": "r²SCAN", "program": "our DFT code", "energy_above_hull_meV_per_atom": 62, "magnetic_order": "none"}, "notes_on_the_results": {"notes": ["The remaining notes are on the crystal's structure and ground state.", "The crystal lies 62 meV per atom above another structure of this formula, a measured one (COD 1523117) in space group P6/mmm."]}, "run_times": {"this_property": ["Our DFT code, r²SCAN single point with Bader charges (6 atoms, 720 k-points): 22 s on 4 vCPUs (Intel Xeon)."]}}